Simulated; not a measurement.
{"material": "amorphous Sn₇₄In₁₉Si₇ oxide", "nominal_atomic_percent": {"In": 6.54, "O": 65.58, "Si": 2.41, "Sn": 25.47}, "how_its_cells_were_made": "The learned potential PET-MAD-S 1.6 cooled 6 melts of about 99 atoms (starting temperature 3100 to 3700 K) at 69 to 82 K/ps, with its pressure corrected to DFT's, to 45% of their starting temperature, and then to 300 K in a few ps. VASP, in r²SCAN+rVV10 without spin, then relaxed each glass's atoms and volume at 0 K. Springs kept the hot anions from pairing. So fast a quench leaves more disorder than a real glass has, and the composition may really crystallise or unmix.", "cell": "Number 5 of 6. One cell's values scatter about the glass's.", "atoms_in_the_cell": {"In": 6, "O": 65, "Si": 2, "Sn": 26}, "structure": {"method": "A learned potential's quench, last relaxed in r²SCAN+rVV10 by our DFT code.", "cubic_cell_side_angstrom": 10.945, "positions_angstrom": {"In": [[10.37, 7.63, 3.09], [1.6, 7.66, 0.8], [4.77, 1.55, 0.63], [5.23, 0.19, 4.11], [6.82, 4.17, 0.78], [6.62, 5.55, 7.19]], "O": [[1.48, 7.69, 2.97], [3.98, 8.33, 2.88], [5.17, 0.08, 2.09], [6.85, 1.36, 7.33], [8.8, 9.04, 2.54], [8.66, 3.48, 7.53], [6.07, 9.28, 4.25], [0.1, 1.75, 3.16], [2.39, 5.65, 0.16], [0.64, 3.1, 10.65], [6.12, 3.89, 8.33], [2.98, 3.15, 7.04], [9.26, 3.39, 4.69], [10.41, 7.33, 7.64], [2.86, 9.57, 8.1], [2.49, 7.06, 7.62], [0.38, 4.52, 6.96], [5.25, 7.42, 8.9], [8.62, 3.67, 10.55], [5.53, 9.93, 7.49], [4.49, 0.88, 5.97], [5.32, 6.83, 6.26], [5.28, 3.18, 1.85], [8.12, 8.86, 9.77], [8.04, 6.07, 0.68], [6.65, 1.76, 4.36], [10.45, 9.91, 7.67], [9.57, 1.07, 6.54], [7.38, 4.43, 2.84], [1.11, 0.83, 6.35], [2.85, 0.21, 3.99], [2.31, 9.94, 1.23], [3.47, 8.05, 10.89], [10.84, 0.34, 0.99], [7.75, 9.06, 6.51], [8.81, 10.94, 4.42], [3.61, 5.06, 8.49], [10.2, 3.92, 1.69], [7.2, 6.97, 4.08], [5.67, 5.67, 10.77], [10.66, 6.96, 1.11], [3.81, 8.55, 5.38], [9.86, 8.44, 4.97], [6.39, 2.3, 10.47], [9.4, 1.43, 9.44], [10.18, 5.64, 3.8], [2.72, 1.91, 1.53], [1.61, 3.41, 4.77], [8.46, 1.44, 1.53], [8.55, 5.94, 6.27], [4.54, 5.36, 3.6], [6.75, 4.13, 5.47], [1.05, 8.75, 9.87], [10.66, 5.47, 9.52], [7.93, 6.43, 8.65], [4.51, 1.24, 8.52], [0.44, 10.17, 3.51], [6.22, 8.32, 0.95], [2.04, 4.5, 2.64], [2.68, 5.66, 5.15], [1.22, 9.11, 5.83], [4.3, 10.65, 10.58], [3.9, 3.1, 4.36], [3.74, 3.17, 10.49], [1.42, 0.84, 9.34]], "Si": [[3.0, 4.52, 4.02], [5.36, 0.55, 7.36]], "Sn": [[2.33, 9.04, 4.14], [1.51, 0.56, 2.29], [4.34, 8.34, 7.33], [2.2, 3.71, 0.72], [9.96, 2.17, 0.4], [5.79, 3.56, 3.73], [7.66, 2.56, 9.0], [8.3, 5.24, 4.42], [4.58, 9.32, 1.19], [9.41, 0.01, 2.46], [2.65, 1.81, 5.53], [9.75, 5.33, 7.79], [5.13, 7.31, 4.26], [8.06, 2.23, 5.8], [10.85, 0.95, 8.11], [2.21, 5.13, 6.99], [7.96, 8.89, 4.52], [3.97, 6.3, 10.03], [7.0, 7.31, 10.42], [2.44, 10.22, 10.0], [10.57, 10.39, 5.48], [9.83, 5.35, 0.3], [4.29, 3.17, 8.61], [1.1, 8.49, 7.81], [0.0, 3.72, 3.58], [8.77, 8.42, 7.99]]}}, "density": {"method": "The volume that VASP's r²SCAN+rVV10 gave after the learned potential's quench.", "known_error": "It was 4% from the measured density (root mean square) in 45 oxide glasses and dense films.", "g_per_cm3": 6.17}, "thermal_conductivity": {"method": "Calculated by the harmonic theory of Allen and Feldman, in r²SCAN+rVV10 without spin, by our plane-wave PAW DFT code. That relaxed the cell's atoms again at its volume, to 0.003 eV/Å, and found its force constants by perturbation theory, at 500 eV and Γ. They were interpolated to 4×4×4 wavevectors, with the long-ranged forces of the Born charges. A mode's diffusivity sums its couplings to the others by the heat flux, and we gave that sum's delta function a Gaussian's standard deviation of 1.1 meV, which is four spacings of the lower half of the modes. The modes have Bose–Einstein statistics, and the structure is frozen at every temperature. Anharmonicity, the long free paths of sound waves, any electrons' heat and a film's interfaces are left out.", "known_error": "It usually reads low, and it failed its check on films. For about 55 bulk oxide glasses at room temperature, it gave a median 0.8 of the measured value, and 0.65 to 1.1 for eight in ten. About a quarter of those were measured as diffusivities, which we multiplied by our own heat capacities. For 19 oxide and nitride films the median was 0.8 too, but that range was 0.5 to 1.6, and it predicted the changes between one laboratory's films no better than assuming none. In–Zn and In–Ga–Zn oxides read 0.45 to 0.75, and no oxide of Hf or Zr could be checked. Other temperatures are nearly unchecked, and the cold values can be much lower still, as Si₃N₄'s was at 100 K.", "at_300_k_w_per_m_k": 0.708, "along_x_y_and_z_at_300_k_w_per_m_k": [0.717, 0.691, 0.716], "by_temperature_w_per_m_k": {"100 K": 0.394, "150 K": 0.519, "200 K": 0.605, "250 K": 0.665, "300 K": 0.708, "400 K": 0.761, "500 K": 0.79, "600 K": 0.808}}, "dielectric_response": {"method": "Perturbation theory in r²SCAN+rVV10 by our DFT code, on a shifted 2×2×2 mesh, with the ions' part from the harmonic modes at Γ. One soft mode can dominate that part in a cell.", "known_error": "These weren't themselves checked against measurements. In 356 oxide cells both constants were a median 2% above those of a method in VASP, whose static constant erred by about 25% against measured oxides. That one was 1.6 to 1.8 times too high for five of nine films with much La or Zr, and only 0.4 to 0.6 of the four highest measured constants, those of Nb₂O₅, SrTa₂O₆, LaLuO₃ and a bismuth borate.", "electronic_dielectric_constant": 4.06, "static_dielectric_constant": 13.9, "mean_born_charges_e": {"In": 3.35, "O": -2.03, "Si": 3.5, "Sn": 4.02}}, "run_times": ["r²SCAN+rVV10 relaxation, perturbation theory with a field and Allen–Feldman sums in our DFT code (99 atoms): 720 s on 16 vCPUs (AMD EPYC)."]}